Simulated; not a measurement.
{"formula": "Ba2Ca2Bi2O", "space_group": "I4/mmm", "property": "surface energy and band edges", "of": {"face": "(1 0 0)", "termination": "Ba2Ca2Bi2O, with Ba2Ca2Bi2O at 2.47 Å beneath it as cut"}, "method": {"name": "r²SCAN+rVV10 on a slab, with HSE06 for the band edges that are marked so", "program": "dft", "known_error": "In our tests on ten faces, ionisation energies were on average 0.4 eV off in HSE06 and 0.8 in r²SCAN, and up to 1.1 and 1.7 too low (MgO), and seven faces' affinities 0.3 and 0.4 eV off on average, and up to 0.9 and 1.2; the surface energy is untested."}, "notes": ["The band edges given are the crystal's own.", "The surface stress is rough: in our test on one face of a metal, it went from 0.8 to 1.9 N/m with the mesh and the thickness.", "The cut breaks 9.1 Ba–Bi (3.55 Å), 4.5 Ca–Bi (3.36 Å) and 2.3 Ca–O (2.47 Å) bonds per nm², for the two new faces together.", "The slab is bare and stoichiometric. A learned potential (PET-OMat) chose its cut and starting positions, from which r²SCAN+rVV10 relaxed it, with its middle held. A reconstruction may have been missed.", "The remaining notes are on the crystal's structure and ground state.", "The ground state's two gaps alone don't show whether spin–orbit coupling has inverted the bands.", "Without spin–orbit coupling, the gap in r²SCAN+rVV10 of a compound of Pb, Bi or Po can be far wider than the real one, as it is in PbTe and Bi₂Te₃.", "With spin–orbit coupling a gap in r²SCAN+rVV10 is usually too narrow, unless the bands are inverted, so it needn't be nearer the real one than the gap without."], "caution": "Some of these results are doubtful; see the notes after them.", "structure": {"cell": {"a": 4.935, "c": 17.82}, "sites": [["Ba", "4e", 0, 0, 0.1639], ["Ca", "4c", 0, 0.5, 0], ["Bi", "4e", 0, 0, 0.372], ["O", "2a", 0, 0, 0]], "relaxed_in": "r²SCAN+rVV10", "starting_structure": "a calculated one, made by putting other elements into a structure from the Materials Project or the Crystallography Open Database and relaxing it with the learned potential PET-OMat", "slab": {"atoms": 56, "thickness_A": 19.7, "surface_cell": {"a": 4.93, "b": 17.82, "gamma": 90.0}}}, "values": {"surface_energy_J_per_m2": 1.01, "ionisation_energy_eV": 3.46, "electron_affinity_eV": 2.81, "ionisation_energy_hse06_eV": 3.47, "electron_affinity_hse06_eV": 2.61, "work_function_eV": 3.02, "gap_at_face_eV": 0.0, "tensile_surface_stress_averaged_over_directions_N_per_m": 0.7, "outer_atoms_move_out_from_slab_middle_A": {"Ba": -0.02, "Ca": {"least": -0.2, "greatest": -0.04}, "Bi": -0.04, "O": -0.23}}, "ground_state": {"method": "r²SCAN+rVV10", "program": "dft", "energy_above_hull_meV_per_atom": 0, "magnetic_order": "none"}, "notes_on_the_results": {"notes": ["The face has states of its own at the Fermi level. Moments or a larger reconstruction could open a gap and lower the energy.", "HSE06 was run on a mesh that is coarse for a slab with no gap, so its band edges are less sure.", "The values leave out spin–orbit coupling, which takes the crystal's gap from 0.65 to 0.10 eV, and can move both band edges. If it inverts the bands, the real face may have states that cross the gap."]}, "run_times": {"this_property": ["The learned potential PET-OMat, first guess at the structure, which DFT may not use (7 atoms): 8 s on 4 vCPUs (AMD EPYC).", "The learned potential PET-OMat, screening and relaxations of candidate slabs, 3 runs (at most 128 atoms): from 45 s (1 face) to 2.4 min (13 faces) on 16 vCPUs (AMD EPYC), summing to 4.0 min.", "r²SCAN+rVV10 relaxation in a fixed cell, 8 runs (cell with vacuum): from 7 s (21 atoms, 25 k-points, 2 steps) to 7.7 min (105 atoms, 12 k-points, 7 steps) on 16 vCPUs, summing to 16 min.", "r²SCAN+rVV10 single point, 4 runs: from 10 s (7 atoms, 144 k-points) to 25 s (21 atoms, 36 k-points, cell with vacuum) on 4 vCPUs (AMD EPYC), summing to 65 s.", "r²SCAN+rVV10 single point, 8 runs: from 15 s (35 atoms, 10 k-points, cell with vacuum) to 4.4 min (105 atoms, 20 k-points, cell with vacuum) on 16 vCPUs, summing to 12 min.", "r²SCAN+rVV10 single point with band energies, 2 runs (cell with vacuum): 14 s (21 atoms, 36 k-points, bands at 17 k-points) and 7.2 min (105 atoms, 20 k-points, bands at 12 k-points) on 16 vCPUs (AMD EPYC).", "r²SCAN+rVV10 single point with band energies, 2 runs (7 atoms, bands at 1 k-point): 6 s (64 k-points) and 8 s (147 k-points) on 4 vCPUs (AMD EPYC).", "HSE06 single point (7 atoms, 64 k-points): 12 s on 16 vCPUs (AMD EPYC).", "HSE06 single point, 3 runs (cell with vacuum): from 17 s (14 atoms, 16 k-points) to 5.8 min (70 atoms, 4 k-points) on 16 vCPUs (AMD EPYC), summing to 8.3 min.", "Together these used 13 vCPU-hours.", "These runs were for 3 cuts of its faces together."]}}